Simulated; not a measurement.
{"formula": "Mo3Co2N", "space_group": "P4_132", "property": "Bader charges", "method": {"name": "r²SCAN, with Bader's analysis of the density", "program": "our DFT code", "known_error": "In our tests on over 100 crystals, our DFT code's and VASP's mean charges of an element differed by 0.01 e in the median, and by about 0.3 e at most, in perchlorates, where our DFT code's match a calculation with all the electrons."}, "notes": ["A Bader charge is not an oxidation state: in a salt it's usually smaller, and in an alloy it also counts how the atoms share the space.", "Our own script averages the atoms' charges, and gives any maximum of the density on a bond between two like atoms of a non-metal or metalloid to those atoms.", "Electrons between the atoms, as in an electride, count as an atom's unless the density has a maximum there.", "The remaining notes are on the crystal's structure and ground state.", "r²SCAN can give a metal moments that are too large, or that the real one lacks, and can choose the wrong order.", "r²SCAN puts the magnetic metals Cr, Fe and Co too low in energy beside many of their compounds, so this crystal's energy above the hull may be too high."], "structure": {"cell": {"a": 6.636}, "sites": [["Mo", "12d", 0.125, 0.2028, 0.4528], ["Co", "8c", 0.071, 0.071, 0.071], ["N", "4a", 0.375, 0.375, 0.375]], "relaxed_in": "r²SCAN", "starting_structure": "a measured one from the Crystallography Open Database"}, "values": {"mean_charges_e": {"Mo": 0.73, "Co": -0.31, "N": -1.55}, "mean_basin_volumes_Å3": {"Mo": 13.4, "Co": 12.3, "N": 8.3}}, "ground_state": {"method": "r²SCAN", "program": "our DFT code", "energy_above_hull_meV_per_atom": 35, "magnetic_order": "ferromagnetic"}, "run_times": {"this_property": ["Our DFT code, r²SCAN single point with Bader charges (24 atoms, 432 k-points, spin-polarised): 83 s on 16 vCPUs (AMD EPYC)."]}}